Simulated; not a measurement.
{"formula": "Cs2MnAuBr6", "space_group": "I4/mmm", "property": "electric field gradients and quadrupole couplings", "method": {"name": "r²SCAN+U+rVV10 (U = 1.7 eV on Mn)", "program": "dft", "known_error": "These runs use the DFT code's usual PAW data, as the ground state did."}, "notes": ["The gradients are for atoms at rest. Vzz is the tensor's principal value of largest size. A coupling is the size of eQVzz/h, for the isotope's tabulated quadrupole moment Q (Stone, IAEA, INDC(NDS)-0833, 2021). A site's number counts its element's sites in the structure's order.", "Spin–orbit coupling is left out, which can move the gradients at and beside Au. In our tests it moved some heavy elements' by next to nothing, and Bi's in Bi₂Se₃ by over half.", "The gradients are those of the magnetic state, whose order, uneven filling of the orbitals or slight distortion can give a site a gradient or an asymmetry that the structure's symmetry forbids. Where it makes a site's atoms differ, the largest is given. An NQR line leaves out the hyperfine field of that order, which would split it.", "The remaining notes are on the crystal's structure and ground state.", "In our tests on five chlorides and bromides, the gap in r²SCAN with a U was up to 1.5 eV too narrow.", "r²SCAN+U+rVV10 can choose the wrong magnetic order, or give one to a crystal that really has none."], "caution": "The crystal's structure or ground state is in some doubt; see the notes after the results.", "structure": {"cell": {"a": 7.519, "c": 11.29}, "sites": [["Cs", "4d", 0, 0.5, 0.25], ["Mn", "2a", 0, 0, 0], ["Au", "2b", 0, 0, 0.5], ["Br", "4e", 0, 0, 0.2219], ["Br", "8h", 0.2563, 0.2563, 0]], "relaxed_in": "r²SCAN+U+rVV10 (U = 1.7 eV on Mn)", "starting_structure": "a calculated one from the Alexandria database"}, "values": {"sites": {"Cs": {"Vzz_1e21_V_per_m2": 0.71, "asymmetry": 0.0, "isotope": "133Cs", "quadrupole_coupling_size_MHz": 0.059, "highest_NQR_line_MHz": 0.013}, "Mn": {"Vzz_1e21_V_per_m2": -6.5, "asymmetry": 0.0, "isotope": "55Mn", "quadrupole_coupling_size_MHz": 51.9, "highest_NQR_line_MHz": 15.6}, "Au": {"Vzz_1e21_V_per_m2": 2.93, "asymmetry": 0.0, "Vzz_axis": "along c", "isotope": "197Au", "quadrupole_coupling_size_MHz": 38.7, "highest_NQR_line_MHz": 19.4}, "Br1": {"Vzz_1e21_V_per_m2": 23.2, "asymmetry": 0.0, "isotope": "79Br", "quadrupole_coupling_size_MHz": 173, "highest_NQR_line_MHz": 86.6}, "Br2": {"Vzz_1e21_V_per_m2": 42.1, "asymmetry": 0.02, "isotope": "79Br", "quadrupole_coupling_size_MHz": 315, "highest_NQR_line_MHz": 157}}}, "ground_state": {"method": "r²SCAN+U+rVV10", "program": "dft", "energy_above_hull_meV_per_atom": 63, "magnetic_order": "ferrimagnetic"}, "notes_on_the_results": {"notes": ["By Löwdin's projections in the DFT code, Au's d orbitals hold 9.60 electrons, and dxy + dx²−y² − (dxz + dyz)/2 − dz² is −0.27, with z along the axis of Vzz. These counts move charge from anions to cations, so they compare only between sites with like neighbours, and to about 0.03 electron. A positive imbalance makes Vzz more positive, but uneven p orbitals, which aren't counted, often outweigh it.", "The gradient at Au is less sure than the known error says. Those of linear gold(I) were 11 to 38% too small, and those of square-planar gold(III) up to 1.9 mm/s off, most of all where the measured one is near zero.", "The remaining notes are on the crystal's structure and ground state.", "The crystal's relaxation moved far from the starting structure."]}, "run_times": {"this_property": ["r²SCAN+U+rVV10 single point with electric field gradients (40 atoms, 96 k-points, spin-polarised): 1.9 min on 16 vCPUs (Intel Xeon).", "r²SCAN+U+rVV10 single point (40 atoms, 96 k-points, spin-polarised): 8.8 min on 16 vCPUs (Intel Xeon).", "Together these used 2.9 vCPU-hours."]}}